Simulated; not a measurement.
{"formula": "CuV2(PO4)3", "space_group": "C2", "property": "magnetic moments under pressure", "method": {"name": "r²SCAN+U (U = 1 eV on V), from cells of slightly less and more volume with the shape and atoms relaxed, at 0 K", "program": "dft", "known_error": "In our tests of r²SCAN on three strongly magnetic metals, the net moment's fall with pressure was within 12% of the measured one in two of them, but three times too small in YFe₂, and in 29 crystals whose d ln m/d ln V was 1 or more, another meta-GGA found no magnetic order in half, and typically differed by a factor of two in the rest."}, "notes": ["The remaining notes are on the crystal's structure and ground state.", "r²SCAN binds monovalent Cu in oxides too weakly against divalent Cu and the metal, by about 0.1 eV for each Cu atom in our test against measurement. So it makes Cu₂O unstable against CuO and Cu, though the real one is stable.", "r²SCAN+U can choose the wrong magnetic order, or give one to a crystal that really has none.", "With a U, an order of the d orbitals can distort a crystal far more than it really does."], "caution": "Some of these results are doubtful; see the notes after them.", "values": {"log_moment_slope_with_log_volume": -0.24, "hydrostatic_bulk_modulus_GPa": 137}, "structure": {"cell": {"a": 14.668, "b": 8.534, "c": 8.323, "beta": 124.48}, "sites": [["Cu", "4c", 0.2491, 0, 0.2491], ["V", "4c", 0.1077, 0.4919, 0.3264], ["V", "4c", 0.1077, 0.9896, 0.824], ["P", "2a", 0, 0.2001, 0], ["P", "2b", 0, 0.2812, 0.5], ["P", "4c", 0.1445, 0.6334, 0.993], ["P", "4c", 0.1453, 0.8499, 0.4947], ["O", "4c", 0.0337, 0.898, 0.3142], ["O", "4c", 0.0351, 0.5817, 0.8111], ["O", "4c", 0.06, 0.1813, 0.6844], ["O", "4c", 0.0636, 0.2969, 0.1842], ["O", "4c", 0.0873, 0.0897, 0.0097], ["O", "4c", 0.0897, 0.3874, 0.5155], ["O", "4c", 0.1566, 0.5861, 0.18], ["O", "4c", 0.1571, 0.9037, 0.6815], ["O", "4c", 0.1583, 0.8127, 0.002], ["O", "4c", 0.16, 0.6719, 0.5126], ["O", "4c", 0.2343, 0.9261, 0.4759], ["O", "4c", 0.2364, 0.5593, 0.9787]], "relaxed_in": "r²SCAN+U (U = 1 eV on V)", "starting_structure": "a calculated one from the Materials Project"}, "ground_state": {"method": "r²SCAN+U", "program": "dft", "energy_above_hull_meV_per_atom": 24, "magnetic_order": "ferrimagnetic"}, "notes_on_the_results": {"notes": ["With 2% less and more volume (steps of 0.02 in ln V), and the shape and atoms relaxed, in the same magnetic order, the pressure changes by +2.91 and −2.58 GPa, which is a bulk modulus of 137 GPa. Each 1% of volume changes a by 0.25%, b by 0.27% and c by 0.33%, and the angles too.", "The integral of the spin density's size, which is 0.20 μB per atom, changes by +0.48% when squeezed and by −0.47% when stretched, so d ln m/d ln V is −0.24. The net moment doesn't change.", "Its elastic constants didn't settle whether the structure is mechanically stable, and these results are for it with its symmetry kept.", "The remaining notes are on the crystal's structure and ground state.", "The crystal's relaxation began in space group R-3c with 36 atoms in the primitive cell, and didn't keep that symmetry.", "The crystal comes out as a metal with its U, which suits insulators: a U favours moments, and an order of charges or orbitals that would open a gap can be missed."]}, "run_times": {"this_property": ["r²SCAN+U relaxation in a fixed cell, 7 runs (36 atoms, 192 k-points, spin-polarised): from 4.8 min (8 steps) to 19 min (9 steps) on 16 vCPUs, summing to 75 min."]}}